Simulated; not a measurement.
{"material": "amorphous Al₂Mg₂O₅ on Ge", "family": "amorphous insulators on silicon, germanium and other cubic channels", "design": {"channel": "Ge", "host": "Mg", "guest": "Al", "share": 0.5, "nitrogen": 0}, "what": "one periodic stack of amorphous Al₂Mg₂O₅ and Ge(001), with two interfaces", "formula": "Al34Mg34Ge88O101", "method": "A stack is periodic, with two abrupt interfaces on Ge(001), and has no native oxide, interlayer, hydrogen or fixed charge. The insulator has just enough extra anions to take the electrons of the faces' cut bonds. The insulator was melted and quenched between the faces by the learned potential PET-MAD, with every mass set to 25 u, under restraints that keep the channel whole, its back bonds free of anions, the anions apart and the film unpolarised. Then r²SCAN relaxed it for up to about eight steps at one k-point, with the channel's inner planes held, and lined up the two sides by the potentials at their atoms. The insulator's edges are medians over 6 cells of the glass alone, which PET-MAD quenched and r²SCAN relaxed. They are from PBE0 with 1/ε∞ of exact exchange, in one snapshot of PET-MAD's zero-point and 300 K vibrations. The channel's edges are HSE06's at r²SCAN's lattice, with the valence edge raised as spin–orbit coupling raises r²SCAN's. The code is our DFT code, but for the channel's lattice and spin–orbit shift and the glass's ε∞, which are VASP's.", "check_against_measurements": {"summary": "This method failed its check, against internal photoemission from one group on 12 channels and photoemission from seven groups on silicon. Between channels, a change in the insulator's conduction edge over the channel's valence edge was 0.68 eV off (root mean square), where 0.5 was allowed and predicting no change gives 0.70. A change of insulator was 0.69 eV off for electrons, against 0.64, and 0.87 for holes, against 0.92. Without silica, both were about twice as far off as predicting no change. Against internal photoemission, the conduction edges of insulators other than silica lay 0.5 eV too low on silicon, on average, and 0.5 eV too high on germanium. Barriers for holes were 0.7 eV too high on average, and Al₂O₃'s and HfO₂'s on silicon 0.9 to 2.3 eV too high. Nine of the alloy channels weren't compared, SiGe among them. The channel's gap, which the barrier for electrons subtracts, is unchecked, as are the density, the permittivity and the bonds.", "properties": {}}, "caveats": ["The potential feels no long-range field, and it sets where the ions near the interface end up, and so the interface's dipole. Melting eight pairs again in r²SCAN moved their mean barriers by up to 0.7 eV, and the standard errors leave that out.", "A stack has a gap if r²SCAN gives it over 0.3 eV at its one k-point. The others are averaged in, and the mean is unsound if they are the majority.", "By our own rule, a cell is partly crystallised if its cations' strongest Bragg peak is over half a perfect crystal's. Glassy ones have 0.15 to 0.4 of it, and some lie between.", "The hybrid's gaps of these glasses can miss those of real films by about 2 eV either way. Silica's is 9.9 eV against a measured 8.9 (Afanas'ev and Stesmans, 2000)."], "against_photoemission": "This very pair wasn't compared. In the check's Al₂O₃ on Ge, the insulator's conduction edge over the channel's valence edge is 0.58 eV above one group's measured value, and the barrier for holes is 0.48 eV above what follows from that group's gap of the insulator. This design may miss by another amount.", "this_stack": {"electron_barrier_ev": 1.827, "hole_barrier_ev": 4.145, "r2scan_gap_at_one_k_point_ev": 0.978}, "mean_of_all_stacks": {"electron_barrier_ev": 2.517, "hole_barrier_ev": 3.456, "percent_with_a_gap": 90.0}, "partly_crystallised": false, "strongest_bragg_peak_of_the_cations": 0.222, "mean_atom_of_the_channel_faces": {"bonds_to_insulator_anions": 2.25, "bonds_to_insulator_cations": 0.25, "bonds_along_the_face": 0.0, "share_with_under_four_bonds": 0.0}, "largest_force_left_ev_angstrom": 0.084, "quench_ps": 14.4, "structure_from_learned_potential": {"lattice_angstrom": [[11.361, 0.0, 0.0], [0.0, 11.361, 0.0], [0.0, 0.0, 31.905]], "sites_fractional": [["Ge", 0.0092, 0.0049, 0.4538], ["Ge", 0.2408, 0.2174, 0.446], ["Ge", 0.9936, 0.4972, 0.4328], ["Ge", 0.2662, 0.7493, 0.4422], ["Ge", 0.4679, 0.9664, 0.4388], ["Ge", 0.7809, 0.2776, 0.4441], ["Ge", 0.5296, 0.5194, 0.4428], ["Ge", 0.7531, 0.7655, 0.4454], ["Ge", 0.1376, 0.3671, 0.4011], ["Ge", 0.3671, 0.1151, 0.3968], ["Ge", 0.1191, 0.8729, 0.4043], ["Ge", 0.3829, 0.6183, 0.3986], ["Ge", 0.6265, 0.3695, 0.4005], ["Ge", 0.8845, 0.1226, 0.4044], ["Ge", 0.6244, 0.8734, 0.3989], ["Ge", 0.8686, 0.637, 0.3976], ["Ge", 0.003, 0.2489, 0.3572], ["Ge", 0.2419, 0.9916, 0.3554], ["Ge", 0.0011, 0.7532, 0.3561], ["Ge", 0.2528, 0.4975, 0.3562], ["Ge", 0.4984, 0.2462, 0.357], ["Ge", 0.7525, 0.004, 0.3582], ["Ge", 0.5012, 0.7496, 0.3549], ["Ge", 0.748, 0.4998, 0.356], ["Ge", 0.125, 0.125, 0.3116], ["Ge", 0.375, 0.375, 0.3116], ["Ge", 0.125, 0.625, 0.3116], ["Ge", 0.375, 0.875, 0.3116], ["Ge", 0.625, 0.125, 0.3116], ["Ge", 0.875, 0.375, 0.3116], ["Ge", 0.625, 0.625, 0.3116], ["Ge", 0.875, 0.875, 0.3116], ["Ge", 0.0, 0.0, 0.2671], ["Ge", 0.25, 0.25, 0.2671], ["Ge", 0.0, 0.5, 0.2671], ["Ge", 0.25, 0.75, 0.2671], ["Ge", 0.5, 0.0, 0.2671], ["Ge", 0.75, 0.25, 0.2671], ["Ge", 0.5, 0.5, 0.2671], ["Ge", 0.75, 0.75, 0.2671], ["Ge", 0.125, 0.375, 0.2226], ["Ge", 0.375, 0.125, 0.2226], ["Ge", 0.125, 0.875, 0.2226], ["Ge", 0.375, 0.625, 0.2226], ["Ge", 0.625, 0.375, 0.2226], ["Ge", 0.875, 0.125, 0.2226], ["Ge", 0.625, 0.875, 0.2226], ["Ge", 0.875, 0.625, 0.2226], ["Ge", 0.0, 0.25, 0.178], ["Ge", 0.25, 0.0, 0.178], ["Ge", 0.0, 0.75, 0.178], ["Ge", 0.25, 0.5, 0.178], ["Ge", 0.5, 0.25, 0.178], ["Ge", 0.75, 0.0, 0.178], ["Ge", 0.5, 0.75, 0.178], ["Ge", 0.75, 0.5, 0.178], ["Ge", 0.125, 0.125, 0.1335], ["Ge", 0.375, 0.375, 0.1335], ["Ge", 0.125, 0.625, 0.1335], ["Ge", 0.375, 0.875, 0.1335], ["Ge", 0.625, 0.125, 0.1335], ["Ge", 0.875, 0.375, 0.1335], ["Ge", 0.625, 0.625, 0.1335], ["Ge", 0.875, 0.875, 0.1335], ["Ge", 0.0015, 0.0013, 0.0866], ["Ge", 0.2523, 0.2502, 0.087], ["Ge", 0.9992, 0.5068, 0.0906], ["Ge", 0.2565, 0.7456, 0.0882], ["Ge", 0.4927, 0.0081, 0.0851], ["Ge", 0.7466, 0.2562, 0.0904], ["Ge", 0.4974, 0.5058, 0.0846], ["Ge", 0.745, 0.7575, 0.0863], ["Ge", 0.1402, 0.3992, 0.048], ["Ge", 0.375, 0.1411, 0.0353], ["Ge", 0.1369, 0.8741, 0.0443], ["Ge", 0.3945, 0.6535, 0.0367], ["Ge", 0.6278, 0.375, 0.042], ["Ge", 0.881, 0.147, 0.0465], ["Ge", 0.6273, 0.8927, 0.0391], ["Ge", 0.8817, 0.6348, 0.0455], ["Ge", 0.9965, 0.2985, 0.0066], ["Ge", 0.2544, 0.9879, 0.9926], ["Ge", 0.0218, 0.7407, 0.9993], ["Ge", 0.2453, 0.5339, 0.9978], ["Ge", 0.5202, 0.2649, 0.9831], ["Ge", 0.7391, 0.0539, 0.9992], ["Ge", 0.5063, 0.8143, 0.9777], ["Ge", 0.7834, 0.4871, 0.0034], ["Al", 0.131, 0.3708, 0.5776], ["O", 0.12, 0.5648, 0.8103], ["Al", 0.4431, 0.4488, 0.711], ["O", 0.1448, 0.9947, 0.9527], ["Al", 0.6994, 0.2718, 0.7329], ["O", 0.5735, 0.9766, 0.5972], ["O", 0.0257, 0.5432, 0.4843], ["O", 0.3425, 0.5448, 0.8358], ["Al", 0.3127, 0.7691, 0.5366], ["O", 0.9832, 0.2286, 0.646], ["O", 0.1642, 0.19, 0.7639], ["O", 0.2632, 0.4836, 0.9454], ["O", 0.7365, 0.5612, 0.9572], ["O", 0.7464, 0.9859, 0.54], ["O", 0.5442, 0.9376, 0.7809], ["O", 0.3581, 0.0637, 0.8147], ["O", 0.8414, 0.2641, 0.7574], ["O", 0.0662, 0.6088, 0.5628], ["O", 0.9775, 0.791, 0.9497], ["O", 0.0, 0.187, 0.8901], ["Mg", 0.8037, 0.5968, 0.8926], ["Mg", 0.8593, 0.8168, 0.8458], ["Al", 0.1194, 0.0797, 0.7275], ["O", 0.7216, 0.3911, 0.6104], ["Mg", 0.9974, 0.0883, 0.9453], ["O", 0.4524, 0.59, 0.6914], ["O", 0.5962, 0.3798, 0.7089], ["Al", 0.7264, 0.016, 0.5968], ["O", 0.8098, 0.5497, 0.5432], ["O", 0.4666, 0.7942, 0.5406], ["O", 0.2033, 0.2429, 0.602], ["O", 0.6936, 0.7384, 0.6914], ["Mg", 0.354, 0.1276, 0.6753], ["Mg", 0.8981, 0.3219, 0.8628], ["O", 0.8265, 0.4787, 0.8442], ["O", 0.115, 0.763, 0.6383], ["O", 0.3861, 0.4776, 0.7604], ["O", 0.2421, 0.68, 0.4948], ["O", 0.9129, 0.8023, 0.5572], ["Al", 0.9205, 0.2356, 0.6976], ["Mg", 0.8912, 0.4073, 0.5174], ["Al", 0.5365, 0.0404, 0.7375], ["O", 0.6, 0.4472, 0.8052], ["Mg", 0.4224, 0.0843, 0.5898], ["Mg", 0.2157, 0.8963, 0.6157], ["Al", 0.4784, 0.6929, 0.5837], ["O", 0.2095, 0.434, 0.5329], ["O", 0.8904, 0.3908, 0.4526], ["O", 0.75, 0.9794, 0.8246], ["O", 0.9251, 0.7318, 0.6958], ["O", 0.6518, 0.1354, 0.7489], ["Mg", 0.5933, 0.9001, 0.5277], ["Mg", 0.3842, 0.4065, 0.5282], ["O", 0.5672, 0.9648, 0.6893], ["Al", 0.4768, 0.9687, 0.8321], ["Al", 0.5018, 0.9165, 0.6422], ["Mg", 0.6531, 0.6138, 0.5134], ["Mg", 0.8612, 0.2782, 0.6055], ["O", 0.6019, 0.6131, 0.5709], ["O", 0.4035, 0.1225, 0.7338], ["Mg", 0.8333, 0.8716, 0.9292], ["O", 0.5959, 0.8991, 0.9402], ["O", 0.4314, 0.2101, 0.9396], ["Al", 0.075, 0.6952, 0.6863], ["O", 0.9918, 0.989, 0.5092], ["Mg", 0.7301, 0.5611, 0.8001], ["Al", 0.8579, 0.8912, 0.516], ["O", 0.2339, 0.775, 0.8071], ["Mg", 0.3917, 0.2057, 0.8623], ["O", 0.3336, 0.3656, 0.681], ["O", 0.7171, 0.7827, 0.5013], ["Mg", 0.1254, 0.5747, 0.9187], ["O", 0.3602, 0.9749, 0.6363], ["O", 0.89, 0.3889, 0.9802], ["Al", 0.3174, 0.1783, 0.7768], ["O", 0.6343, 0.5326, 0.8867], ["Mg", 0.1851, 0.6198, 0.6079], ["O", 0.8394, 0.022, 0.958], ["O", 0.0649, 0.5421, 0.6895], ["O", 0.381, 0.9183, 0.9647], ["Mg", 0.2706, 0.599, 0.7772], ["Al", 0.9177, 0.6506, 0.5662], ["O", 0.7358, 0.168, 0.591], ["O", 0.075, 0.24, 0.9627], ["Al", 0.1076, 0.1456, 0.631], ["O", 0.9012, 0.5597, 0.7689], ["O", 0.3427, 0.3003, 0.8076], ["Mg", 0.3784, 0.3746, 0.919], ["O", 0.6273, 0.1401, 0.9711], ["O", 0.1731, 0.7196, 0.8847], ["O", 0.5077, 0.7629, 0.6331], ["O", 0.142, 0.1141, 0.4694], ["Al", 0.1391, 0.8119, 0.764], ["O", 0.3669, 0.8592, 0.4614], ["O", 0.7302, 0.2716, 0.8646], ["O", 0.9645, 0.1209, 0.8086], ["O", 0.1708, 0.9563, 0.7538], ["Mg", 0.8328, 0.073, 0.7708], ["O", 0.0847, 0.0137, 0.6032], ["Mg", 0.5884, 0.7814, 0.8945], ["Al", 0.7082, 0.4163, 0.6683], ["Al", 0.0043, 0.2493, 0.7768], ["O", 0.1762, 0.7114, 0.7271], ["Mg", 0.5691, 0.289, 0.5959], ["Al", 0.5889, 0.545, 0.9392], ["O", 0.4835, 0.3559, 0.8657], ["O", 0.5145, 0.4182, 0.9572], ["O", 0.021, 0.3428, 0.7224], ["O", 0.1945, 0.4504, 0.621], ["O", 0.6513, 0.6177, 0.4509], ["O", 0.6586, 0.5599, 0.649], ["Al", 0.8085, 0.647, 0.6704], ["Mg", 0.2293, 0.9564, 0.8143], ["O", 0.1453, 0.9884, 0.8617], ["O", 0.5218, 0.0317, 0.4866], ["O", 0.182, 0.1129, 0.6785], ["O", 0.4312, 0.3996, 0.5863], ["Al", 0.6915, 0.8821, 0.7873], ["O", 0.8127, 0.9409, 0.6328], ["Mg", 0.9658, 0.8819, 0.6107], ["O", 0.5, 0.4994, 0.4961], ["O", 0.767, 0.2716, 0.4991], ["Al", 0.4381, 0.4323, 0.8133], ["O", 0.9819, 0.3463, 0.5652], ["O", 0.4596, 0.8299, 0.8552], ["O", 0.0095, 0.7962, 0.7939], ["Mg", 0.875, 0.7497, 0.7559], ["O", 0.3553, 0.2605, 0.483], ["O", 0.9676, 0.1047, 0.7231], ["Mg", 0.506, 0.0482, 0.9337], ["Al", 0.1073, 0.2937, 0.911], ["O", 0.9371, 0.9416, 0.8832], ["Al", 0.5666, 0.6664, 0.6721], ["Al", 0.7215, 0.5447, 0.5954], ["Al", 0.0944, 0.706, 0.8355], ["O", 0.245, 0.2913, 0.8858], ["O", 0.3278, 0.6598, 0.5779], ["Mg", 0.3352, 0.7087, 0.8576], ["O", 0.32, 0.075, 0.5412], ["O", 0.8281, 0.4994, 0.6913], ["O", 0.0194, 0.3624, 0.8141], ["O", 0.1203, 0.6264, 0.9792], ["O", 0.2106, 0.8638, 0.5553], ["Mg", 0.7415, 0.9044, 0.6879], ["O", 0.4379, 0.2104, 0.6309], ["O", 0.7558, 0.7633, 0.8908], ["Al", 0.6359, 0.396, 0.8582], ["O", 0.5121, 0.6843, 0.9414], ["O", 0.8703, 0.8799, 0.4588], ["O", 0.5296, 0.1957, 0.5451], ["Al", 0.337, 0.3394, 0.6241], ["O", 0.5279, 0.0714, 0.8698], ["Al", 0.9536, 0.4871, 0.7234], ["Al", 0.9665, 0.5187, 0.8205], ["Al", 0.0106, 0.0595, 0.8566], ["Mg", 0.1543, 0.0186, 0.5379], ["Mg", 0.1019, 0.8736, 0.9091], ["Mg", 0.6928, 0.11, 0.8592], ["Mg", 0.161, 0.4041, 0.6816], ["Al", 0.1437, 0.5673, 0.5175], ["O", 0.7737, 0.2722, 0.6815], ["Mg", 0.6919, 0.1546, 0.5313], ["O", 0.8467, 0.6347, 0.616], ["O", 0.7411, 0.738, 0.7979], ["O", 0.9553, 0.6571, 0.8555], ["O", 0.0531, 0.4313, 0.8927], ["Al", 0.4241, 0.1421, 0.5107], ["O", 0.7894, 0.9154, 0.7456], ["Mg", 0.1924, 0.4093, 0.8391]]}, "structure_after_r2scan": {"lattice_angstrom": [[11.361, 0.0, 0.0], [0.0, 11.361, 0.0], [0.0, 0.0, 31.905]], "sites_fractional": [["Ge", 0.0079, 0.0063, 0.4546], ["Ge", 0.2349, 0.2151, 0.4468], ["Ge", 0.9858, 0.4923, 0.4339], ["Ge", 0.2616, 0.7468, 0.4424], ["Ge", 0.4616, 0.9626, 0.4396], ["Ge", 0.7741, 0.2734, 0.4447], ["Ge", 0.5244, 0.5156, 0.4434], ["Ge", 0.7449, 0.7587, 0.4464], ["Ge", 0.1328, 0.3671, 0.4021], ["Ge", 0.3625, 0.1132, 0.3977], ["Ge", 0.1139, 0.8699, 0.4059], ["Ge", 0.3794, 0.6171, 0.3994], ["Ge", 0.6219, 0.3673, 0.4012], ["Ge", 0.8797, 0.1202, 0.4056], ["Ge", 0.6196, 0.8704, 0.3999], ["Ge", 0.8645, 0.6337, 0.3986], ["Ge", 0.0001, 0.2464, 0.3575], ["Ge", 0.2388, 0.988, 0.3556], ["Ge", 0.998, 0.75, 0.3561], ["Ge", 0.2505, 0.4954, 0.3561], ["Ge", 0.496, 0.2436, 0.3567], ["Ge", 0.7498, 0.0011, 0.3581], ["Ge", 0.4983, 0.7475, 0.3548], ["Ge", 0.7455, 0.4972, 0.356], ["Ge", 0.125, 0.125, 0.3116], ["Ge", 0.375, 0.375, 0.3116], ["Ge", 0.125, 0.625, 0.3116], ["Ge", 0.375, 0.875, 0.3116], ["Ge", 0.625, 0.125, 0.3116], ["Ge", 0.875, 0.375, 0.3116], ["Ge", 0.625, 0.625, 0.3116], ["Ge", 0.875, 0.875, 0.3116], ["Ge", 0.0, 0.0, 0.2671], ["Ge", 0.25, 0.25, 0.2671], ["Ge", 0.0, 0.5, 0.2671], ["Ge", 0.25, 0.75, 0.2671], ["Ge", 0.5, 0.0, 0.2671], ["Ge", 0.75, 0.25, 0.2671], ["Ge", 0.5, 0.5, 0.2671], ["Ge", 0.75, 0.75, 0.2671], ["Ge", 0.125, 0.375, 0.2226], ["Ge", 0.375, 0.125, 0.2226], ["Ge", 0.125, 0.875, 0.2226], ["Ge", 0.375, 0.625, 0.2226], ["Ge", 0.625, 0.375, 0.2226], ["Ge", 0.875, 0.125, 0.2226], ["Ge", 0.625, 0.875, 0.2226], ["Ge", 0.875, 0.625, 0.2226], ["Ge", 0.0, 0.25, 0.178], ["Ge", 0.25, 0.0, 0.178], ["Ge", 0.0, 0.75, 0.178], ["Ge", 0.25, 0.5, 0.178], ["Ge", 0.5, 0.25, 0.178], ["Ge", 0.75, 0.0, 0.178], ["Ge", 0.5, 0.75, 0.178], ["Ge", 0.75, 0.5, 0.178], ["Ge", 0.125, 0.125, 0.1335], ["Ge", 0.375, 0.375, 0.1335], ["Ge", 0.125, 0.625, 0.1335], ["Ge", 0.375, 0.875, 0.1335], ["Ge", 0.625, 0.125, 0.1335], ["Ge", 0.875, 0.375, 0.1335], ["Ge", 0.625, 0.625, 0.1335], ["Ge", 0.875, 0.875, 0.1335], ["Ge", 0.0006, 0.9999, 0.088], ["Ge", 0.2515, 0.2493, 0.0883], ["Ge", 0.9996, 0.5055, 0.0914], ["Ge", 0.2556, 0.745, 0.089], ["Ge", 0.492, 0.0063, 0.0857], ["Ge", 0.7466, 0.2548, 0.0912], ["Ge", 0.4979, 0.5041, 0.0856], ["Ge", 0.7452, 0.7559, 0.0879], ["Ge", 0.1366, 0.393, 0.0487], ["Ge", 0.3695, 0.1364, 0.0367], ["Ge", 0.1309, 0.8701, 0.0458], ["Ge", 0.391, 0.6479, 0.0378], ["Ge", 0.6233, 0.3692, 0.0434], ["Ge", 0.8788, 0.1416, 0.0476], ["Ge", 0.6262, 0.887, 0.0407], ["Ge", 0.8776, 0.6306, 0.047], ["Ge", 0.9917, 0.2926, 0.0082], ["Ge", 0.249, 0.9813, 0.9948], ["Ge", 0.0176, 0.7343, 0.0017], ["Ge", 0.2416, 0.5289, 0.0004], ["Ge", 0.5116, 0.2538, 0.9871], ["Ge", 0.7352, 0.0463, 0.0019], ["Ge", 0.5029, 0.8027, 0.9811], ["Ge", 0.7771, 0.4822, 0.0068], ["Al", 0.1229, 0.3637, 0.5779], ["O", 0.1076, 0.5532, 0.8116], ["Al", 0.4323, 0.4398, 0.713], ["O", 0.1396, 0.9864, 0.9547], ["Al", 0.6877, 0.263, 0.736], ["O", 0.565, 0.9672, 0.5993], ["O", 0.0152, 0.5374, 0.4859], ["O", 0.3287, 0.531, 0.8379], ["Al", 0.3057, 0.7619, 0.5367], ["O", 0.9705, 0.2149, 0.6452], ["O", 0.151, 0.1758, 0.7661], ["O", 0.2604, 0.4769, 0.9486], ["O", 0.7266, 0.5529, 0.9609], ["O", 0.7389, 0.9775, 0.5411], ["O", 0.5312, 0.9259, 0.7826], ["O", 0.3433, 0.0489, 0.8161], ["O", 0.8216, 0.2593, 0.7649], ["O", 0.0562, 0.6018, 0.5637], ["O", 0.9701, 0.7843, 0.9527], ["O", 0.9855, 0.1773, 0.8914], ["Mg", 0.7945, 0.5801, 0.8932], ["Mg", 0.8447, 0.8027, 0.8475], ["Al", 0.1062, 0.0696, 0.7285], ["O", 0.7136, 0.3815, 0.6127], ["Mg", 0.989, 0.0795, 0.9469], ["O", 0.4453, 0.5834, 0.6961], ["O", 0.585, 0.3707, 0.7111], ["Al", 0.7171, 0.0073, 0.5976], ["O", 0.8004, 0.5405, 0.545], ["O", 0.4594, 0.786, 0.5421], ["O", 0.1932, 0.2354, 0.6036], ["O", 0.6838, 0.7289, 0.6929], ["Mg", 0.3422, 0.1126, 0.676], ["Mg", 0.875, 0.2882, 0.8528], ["O", 0.8158, 0.4587, 0.8453], ["O", 0.1055, 0.7522, 0.6397], ["O", 0.3716, 0.4637, 0.7623], ["O", 0.2344, 0.6742, 0.4949], ["O", 0.9034, 0.795, 0.5583], ["Al", 0.911, 0.2251, 0.696], ["Mg", 0.8851, 0.4024, 0.5175], ["Al", 0.524, 0.0283, 0.7387], ["O", 0.5853, 0.4343, 0.8078], ["Mg", 0.4148, 0.0754, 0.5907], ["Mg", 0.2066, 0.8848, 0.6159], ["Al", 0.4691, 0.683, 0.5845], ["O", 0.2014, 0.4296, 0.534], ["O", 0.8834, 0.3857, 0.4541], ["O", 0.7341, 0.9613, 0.8276], ["O", 0.9152, 0.721, 0.6977], ["O", 0.6385, 0.1247, 0.7504], ["Mg", 0.5858, 0.891, 0.5275], ["Mg", 0.3764, 0.4015, 0.529], ["O", 0.5549, 0.9525, 0.6909], ["Al", 0.4616, 0.9541, 0.8335], ["Al", 0.4913, 0.9053, 0.6432], ["Mg", 0.6445, 0.6056, 0.5146], ["Mg", 0.852, 0.2694, 0.6038], ["O", 0.5923, 0.6024, 0.5722], ["O", 0.3893, 0.1076, 0.7352], ["Mg", 0.8221, 0.8591, 0.9314], ["O", 0.5899, 0.8883, 0.9429], ["O", 0.4233, 0.1975, 0.9438], ["Al", 0.0644, 0.6831, 0.6873], ["O", 0.9847, 0.9826, 0.5096], ["Mg", 0.7197, 0.5435, 0.8008], ["Al", 0.85, 0.8831, 0.5163], ["O", 0.2202, 0.764, 0.8082], ["Mg", 0.3773, 0.1924, 0.8634], ["O", 0.3231, 0.3602, 0.682], ["O", 0.7083, 0.7748, 0.5028], ["Mg", 0.1234, 0.5665, 0.9212], ["O", 0.3497, 0.9642, 0.6375], ["O", 0.8862, 0.3871, 0.9841], ["Al", 0.3048, 0.1646, 0.778], ["O", 0.6268, 0.5128, 0.8903], ["Mg", 0.1758, 0.6116, 0.6081], ["O", 0.8322, 0.011, 0.9604], ["O", 0.0525, 0.5303, 0.6913], ["O", 0.3776, 0.9096, 0.9697], ["Mg", 0.256, 0.586, 0.7775], ["Al", 0.9075, 0.643, 0.5672], ["O", 0.7254, 0.1594, 0.5918], ["O", 0.0641, 0.2335, 0.9634], ["Al", 0.0982, 0.136, 0.631], ["O", 0.8895, 0.5465, 0.7709], ["O", 0.3344, 0.2844, 0.8092], ["Mg", 0.3687, 0.3595, 0.9219], ["O", 0.6204, 0.1301, 0.9754], ["O", 0.1603, 0.7105, 0.8859], ["O", 0.4959, 0.7517, 0.6344], ["O", 0.136, 0.1112, 0.4709], ["Al", 0.1243, 0.7982, 0.765], ["O", 0.3603, 0.8564, 0.4634], ["O", 0.71, 0.2515, 0.8651], ["O", 0.9425, 0.1156, 0.8123], ["O", 0.1511, 0.9435, 0.7545], ["Mg", 0.8133, 0.0652, 0.7729], ["O", 0.0761, 0.0033, 0.6043], ["Mg", 0.5782, 0.7703, 0.8969], ["Al", 0.6973, 0.4071, 0.6703], ["Al", 0.9894, 0.2373, 0.7763], ["O", 0.1645, 0.6976, 0.7287], ["Mg", 0.5597, 0.2793, 0.5974], ["Al", 0.5807, 0.5319, 0.9421], ["O", 0.4689, 0.3431, 0.8685], ["O", 0.5056, 0.4068, 0.9613], ["O", 0.0043, 0.3308, 0.7234], ["O", 0.1836, 0.4431, 0.6218], ["O", 0.6489, 0.6102, 0.4525], ["O", 0.6473, 0.5504, 0.6503], ["Al", 0.7979, 0.6382, 0.6714], ["Mg", 0.2108, 0.9463, 0.8147], ["O", 0.1304, 0.9794, 0.863], ["O", 0.5143, 0.0249, 0.4884], ["O", 0.1683, 0.1044, 0.6796], ["O", 0.4219, 0.3901, 0.5877], ["Al", 0.6778, 0.8675, 0.7886], ["O", 0.8034, 0.9335, 0.6344], ["Mg", 0.9553, 0.8747, 0.6112], ["O", 0.4925, 0.495, 0.4969], ["O", 0.7586, 0.2641, 0.4998], ["Al", 0.4244, 0.419, 0.8149], ["O", 0.974, 0.3383, 0.5655], ["O", 0.4481, 0.8158, 0.8574], ["O", 0.9959, 0.7833, 0.7959], ["Mg", 0.8617, 0.7364, 0.7575], ["O", 0.3467, 0.2549, 0.4853], ["O", 0.954, 0.1028, 0.727], ["Mg", 0.4968, 0.0366, 0.9369], ["Al", 0.0928, 0.2849, 0.9108], ["O", 0.9233, 0.9301, 0.8854], ["Al", 0.5562, 0.6572, 0.6737], ["Al", 0.7119, 0.5349, 0.5968], ["Al", 0.0797, 0.6927, 0.8369], ["O", 0.2343, 0.2762, 0.8885], ["O", 0.3183, 0.652, 0.5782], ["Mg", 0.3216, 0.6969, 0.8574], ["O", 0.3109, 0.0673, 0.5426], ["O", 0.8153, 0.4921, 0.6933], ["O", 0.0106, 0.3482, 0.8148], ["O", 0.1176, 0.6218, 0.9819], ["O", 0.2026, 0.8548, 0.5559], ["Mg", 0.7302, 0.895, 0.6893], ["O", 0.4267, 0.2003, 0.6328], ["O", 0.7456, 0.7474, 0.8937], ["Al", 0.6207, 0.3797, 0.8602], ["O", 0.5067, 0.6728, 0.9448], ["O", 0.8625, 0.869, 0.4599], ["O", 0.5197, 0.186, 0.547], ["Al", 0.3277, 0.3297, 0.6252], ["O", 0.5102, 0.0553, 0.8725], ["Al", 0.9407, 0.4766, 0.7249], ["Al", 0.956, 0.5026, 0.8225], ["Al", 0.9949, 0.0484, 0.8584], ["Mg", 0.1471, 0.0094, 0.5384], ["Mg", 0.0908, 0.8645, 0.9102], ["Mg", 0.6751, 0.0897, 0.862], ["Mg", 0.1512, 0.3967, 0.6817], ["Al", 0.135, 0.5625, 0.5182], ["O", 0.7638, 0.2642, 0.6853], ["Mg", 0.6817, 0.1457, 0.5314], ["O", 0.8369, 0.6261, 0.6172], ["O", 0.7277, 0.7234, 0.7994], ["O", 0.9414, 0.6421, 0.857], ["O", 0.057, 0.428, 0.8934], ["Al", 0.4146, 0.1346, 0.512], ["O", 0.7762, 0.9051, 0.7477], ["Mg", 0.1811, 0.401, 0.8422]]}, "definitions": "The barrier for holes is the channel's valence edge less the insulator's, and that for electrons is the insulator's conduction edge less the channel's. By our own rule, the glass's valence edge passes over one filled level for every 20 anions, which in oxides usually puts it 0.2 to 0.7 eV under the highest, and with nitrogen can put it further. Its conduction edge passes over up to as many empty levels that are spread over fewer than ten atoms.", "run_times": ["r²SCAN and HSE06 on the channel's crystal in our DFT code (8 atoms): 44 s on 16 vCPUs (Intel Xeon).", "melt, quench and vibrations of the glass with PET-MAD, 6 runs (126 atoms): 1,269 to 2,663 s each on 4 vCPUs (AMD EPYC, Intel Xeon).", "r²SCAN relaxation of the glass in our DFT code, 6 runs (126 atoms): 90 to 244 s each on 16 vCPUs (AMD EPYC, Intel Xeon).", "levels of the glass in our DFT code, once with HSE06 and twice with dielectric-dependent PBE0, 6 runs (126 atoms): 185 to 324 s each on 16 vCPUs (AMD EPYC).", "melt and quench of the insulator on the channel with PET-MAD, 10 runs (257 atoms): 629 to 1,171 s each on 16 vCPUs (AMD EPYC, Intel Xeon).", "r²SCAN relaxation of the stack in our DFT code, 10 runs (257 atoms): 228 to 508 s each on 16 vCPUs (AMD EPYC, Intel Xeon)."]}